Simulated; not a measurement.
{"formula": "Mn3RhPt4", "space_group": "Cmmm", "property": "magnetic ground state among collinear orders", "method": {"name": "r²SCAN", "program": "dft", "known_error": "On metals of V to Ni other than oxides and halides in our tests, it told rightly whether a magnet has a net moment or is an antiferromagnet in 82 of 96, made strong magnets' net moments 14% too large on average, and gave moments to 13 of 22 that have no magnetic order. Its competing phases and elements may have used any of our builds. Put on one zero, their energies agreed within 0.13 meV per atom in nine of ten, but about one magnetic run in fifty ended in another state."}, "notes": ["The moments are spins alone, and a site's is that within a sphere whose radius is about 0.4 of its atom's shortest bond.", "A label such as Mn1 counts that element's sites, in the structure's order.", "The values with spin–orbit coupling rest on a further run, with no atom moved and the spins started along c. All the others leave it out.", "Moments that are too large can reverse the polarisation's sign, as they do in iron.", "In our tests r²SCAN made most magnetic metals' net moments too large, a few by over half. A weak moment can be several times too large, and even a large one may not be real.", "r²SCAN's large moments on Mn made several metals' volumes over 5% too large in our tests."], "caution": "Some of these results are doubtful; see the notes after them.", "values": {"magnetic_order": "ferrimagnetic", "kind_of_order_is_decided_in_this_method": true, "net_moment_μB_per_formula_unit": 4.49, "magnetisation_T": 0.45, "site_moments_μB": {"Mn1": -4.01, "Mn2": 3.97, "Rh": 0.41, "Pt1": 0.05, "Pt2": 0.09}, "spin_polarisation_at_fermi_level_percent": -15, "with_spin_orbit": {"sizes_of_spin_moments_μB": {"Mn": 3.97, "Rh": 0.45}, "net_spin_moment_μB_per_formula_unit": 4.58}, "without_it_on_the_same_k_points": {"sizes_of_spin_moments_μB": {"Mn": 3.99, "Rh": 0.48}, "net_spin_moment_μB_per_formula_unit": 4.67}, "list_of_orders": [{"order": "the ground state's order (spins opposed in all of the Mn1–Mn2 pairs at 2.94 Å, none of the Mn2–Mn2 pairs at 3.63 Å and none at 3.75 Å)", "energy_meV_per_magnetic_atom": -107}, {"order": "spins opposed in half of the Mn1–Mn2 pairs at 2.94 Å, all of the Mn2–Mn2 pairs at 3.63 Å and none at 3.75 Å", "energy_meV_per_magnetic_atom": -80}, {"order": "spins opposed in all of the Mn1–Mn2 pairs at 2.94 Å, all of the Mn2–Mn2 pairs at 3.63 Å and half at 3.75 Å", "energy_meV_per_magnetic_atom": -67}, {"order": "parallel spins", "energy_meV_per_magnetic_atom": 0}]}, "structure": {"cell": {"a": 7.619, "b": 7.837, "c": 3.917}, "sites": [["Mn", "2a", 0, 0, 0], ["Mn", "4j", 0, 0.2625, 0.5], ["Rh", "2b", 0.5, 0, 0], ["Pt", "4e", 0.25, 0.25, 0], ["Pt", "4h", 0.2407, 0, 0.5]], "relaxed_in": "r²SCAN", "starting_structure": "a calculated one from the Open Quantum Materials Database"}, "ground_state": {"method": "r²SCAN", "program": "dft", "energy_above_hull_meV_per_atom": 22}, "notes_on_the_results": {"notes": ["By their coarse meshes of k-points, the list's energies can be several meV off.", "The polarisation is averaged over about 0.1 eV, and is negative since it favours the minority spin.", "Spins are opposed in all of the Mn1–Mn2 pairs at 2.84 Å and in none of the Mn2–Mn2 pairs at 3.72 Å.", "This is the lowest state found from 13 collinear starts. The list's distances and energies, per Mn, are from rougher runs with fewer k-points, on the structure relaxed from parallel spins. With the two compared states relaxed and with the full k-points, this state lies 128 meV per Mn below parallel spins. The list leaves out further states, from −65 up."]}}